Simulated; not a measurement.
{"material": "amorphous Zr₆₇Hf₂₅Si₈ oxide", "nominal_atomic_percent": {"Hf": 8.33, "O": 66.67, "Si": 2.67, "Zr": 22.33}, "how_its_cells_were_made": "The learned potential PET-MAD-S 1.6 cooled 6 melts of about 100 atoms (starting temperature 4000 to 4500 K) at 88 to 99 K/ps, with its pressure corrected to DFT's, to 45% of their starting temperature, and then to 300 K in a few ps. VASP, in r²SCAN+rVV10 without spin, then relaxed each glass's atoms and volume at 0 K. Springs kept the hot anions from pairing. So fast a quench leaves more disorder than a real glass has, and the composition may really crystallise or unmix.", "cell": "Number 1 of 6. One cell's values scatter about the glass's.", "atoms_in_the_cell": {"Hf": 8, "O": 66, "Si": 3, "Zr": 22}, "structure": {"method": "A learned potential's quench, last relaxed in r²SCAN+rVV10 by our DFT code.", "cubic_cell_side_angstrom": 10.674, "positions_angstrom": {"Hf": [[2.97, 1.0, 6.32], [6.62, 6.78, 8.13], [10.64, 2.51, 1.67], [5.76, 0.85, 4.63], [1.47, 9.23, 7.44], [2.26, 4.96, 1.83], [0.99, 3.4, 6.73], [1.25, 6.16, 5.06]], "O": [[8.33, 7.74, 8.96], [9.26, 6.86, 2.17], [0.53, 1.21, 0.21], [4.9, 1.65, 6.48], [7.61, 2.44, 9.21], [0.09, 2.91, 8.66], [5.88, 8.89, 8.09], [1.37, 3.64, 0.35], [1.28, 7.28, 6.8], [0.2, 7.31, 9.23], [8.58, 9.77, 0.75], [3.68, 0.75, 4.42], [5.31, 10.13, 3.12], [0.51, 8.48, 1.03], [0.07, 4.37, 4.96], [2.32, 4.94, 6.36], [2.3, 9.77, 5.72], [5.21, 6.21, 6.5], [3.24, 9.04, 0.28], [7.48, 1.09, 3.67], [3.0, 8.21, 8.48], [2.52, 2.54, 7.82], [0.72, 6.03, 0.73], [4.7, 7.65, 3.14], [4.78, 6.49, 9.03], [8.66, 1.57, 1.37], [4.75, 3.56, 9.63], [0.97, 9.81, 9.46], [5.53, 0.9, 9.36], [5.36, 2.68, 3.74], [6.91, 5.32, 9.56], [1.16, 6.6, 3.04], [3.18, 7.21, 5.19], [7.44, 8.15, 6.19], [5.2, 9.61, 5.65], [8.16, 5.78, 7.2], [9.53, 10.25, 4.9], [0.3, 0.46, 2.45], [3.36, 6.35, 0.75], [6.43, 6.9, 0.92], [2.29, 5.73, 9.07], [10.57, 5.04, 7.54], [3.95, 3.89, 1.41], [0.71, 0.68, 7.17], [9.77, 2.24, 3.6], [3.05, 10.62, 8.05], [7.23, 0.16, 6.48], [10.0, 6.95, 5.26], [6.9, 3.6, 7.04], [6.6, 4.39, 1.37], [3.1, 0.79, 10.31], [9.17, 4.03, 1.67], [2.01, 2.43, 5.24], [9.28, 4.96, 9.82], [6.77, 6.27, 3.96], [5.94, 9.72, 0.24], [7.81, 8.94, 3.17], [6.18, 1.72, 1.17], [3.31, 4.9, 3.72], [9.52, 2.6, 6.27], [8.78, 0.04, 8.92], [10.07, 9.09, 7.35], [1.44, 3.38, 2.8], [3.1, 1.4, 1.98], [8.06, 3.94, 4.31], [2.29, 9.37, 2.82]], "Si": [[9.47, 3.35, 4.74], [6.45, 9.39, 6.63], [0.15, 7.1, 1.85]], "Zr": [[4.39, 9.81, 9.45], [8.24, 7.4, 4.36], [8.56, 3.89, 8.09], [9.09, 0.04, 2.95], [9.64, 9.11, 9.81], [9.36, 0.27, 6.69], [0.58, 4.8, 9.59], [5.72, 2.55, 8.13], [3.62, 9.19, 4.16], [8.11, 5.53, 0.71], [3.33, 6.43, 7.43], [6.14, 8.67, 1.95], [1.42, 1.27, 9.1], [5.1, 5.35, 0.09], [2.07, 7.53, 10.26], [4.4, 2.13, 0.48], [4.81, 6.1, 4.45], [7.45, 0.69, 10.5], [7.46, 2.92, 2.57], [9.79, 7.0, 7.45], [3.26, 2.65, 3.58], [1.88, 10.49, 1.27]]}}, "density": {"method": "The volume that VASP's r²SCAN+rVV10 gave after the learned potential's quench.", "known_error": "It was 4% from the measured density (root mean square) in 45 oxide glasses and dense films.", "g_per_cm3": 6.25}, "thermal_conductivity": {"method": "Calculated by the harmonic theory of Allen and Feldman, in r²SCAN+rVV10 without spin, by our plane-wave PAW DFT code. That relaxed the cell's atoms again at its volume, to 0.003 eV/Å, and found its force constants by perturbation theory, at 500 eV and Γ. They were interpolated to 4×4×4 wavevectors, with the long-ranged forces of the Born charges. A mode's diffusivity sums its couplings to the others by the heat flux, and we gave that sum's delta function a Gaussian's standard deviation of 1.2 meV, which is four spacings of the lower half of the modes. The modes have Bose–Einstein statistics, and the structure is frozen at every temperature. Anharmonicity, the long free paths of sound waves, any electrons' heat and a film's interfaces are left out.", "known_error": "It usually reads low, and it failed its check on films. For about 55 bulk oxide glasses at room temperature, it gave a median 0.8 of the measured value, and 0.65 to 1.1 for eight in ten. About a quarter of those were measured as diffusivities, which we multiplied by our own heat capacities. For 19 oxide and nitride films the median was 0.8 too, but that range was 0.5 to 1.6, and it predicted the changes between one laboratory's films no better than assuming none. In–Zn and In–Ga–Zn oxides read 0.45 to 0.75, and no oxide of Hf or Zr could be checked. Other temperatures are nearly unchecked, and the cold values can be much lower still, as Si₃N₄'s was at 100 K.", "at_300_k_w_per_m_k": 0.9, "along_x_y_and_z_at_300_k_w_per_m_k": [0.92, 0.854, 0.926], "by_temperature_w_per_m_k": {"100 K": 0.419, "150 K": 0.602, "200 K": 0.736, "250 K": 0.832, "300 K": 0.9, "400 K": 0.984, "500 K": 1.03, "600 K": 1.06}}, "dielectric_response": {"method": "Perturbation theory in r²SCAN+rVV10 by our DFT code, on a shifted 2×2×2 mesh, with the ions' part from the harmonic modes at Γ. One soft mode can dominate that part in a cell.", "known_error": "These weren't themselves checked against measurements. In 356 oxide cells both constants were a median 2% above those of a method in VASP, whose static constant erred by about 25% against measured oxides. That one was 1.6 to 1.8 times too high for five of nine films with much La or Zr, and only 0.4 to 0.6 of the four highest measured constants, those of Nb₂O₅, SrTa₂O₆, LaLuO₃ and a bismuth borate.", "electronic_dielectric_constant": 4.44, "static_dielectric_constant": 18.9, "mean_born_charges_e": {"Hf": 4.94, "O": -2.45, "Si": 3.44, "Zr": 5.09}}, "run_times": ["r²SCAN+rVV10 relaxation, perturbation theory with a field and Allen–Feldman sums in our DFT code (99 atoms): 566 s on 16 vCPUs (AMD EPYC)."]}